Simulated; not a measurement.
{"reaction": "WF4(OH)2 → WF4(OH) + OH", "what": "Loss of OH from tetrafluorodihydroxotungsten as a radical, in the gas", "ligands": {"OH": "hydroxo"}, "about": "Each species is calculated as one uncharged molecule in vacuum, in its lowest form found, whatever its form in a real solid, liquid or vapour. Molecules are chosen to fill series, and some have never been made.", "series": ["Loss of OH from W(OH)ₙF₆₋ₙ as a radical, in the gas"], "method": {"program": "The DFT code, in Gaussian basis sets, with all electrons and scalar relativity (X2C).", "structures": "Shapes, conformers and spins were searched with the learned potential OrbMol-v2. The lowest few of each spin were then relaxed in PBE0-D3(BJ), which also gave the harmonic vibrations. That used x2c-TZVPPall on C and H, and the energies' basis on other atoms.", "energies": "Single points on those structures, each with a search for lower electronic states, in x2c-TZVPPall (quadruple zeta from K on) with added diffuse functions, and with no counterpoise correction. Open shells are unrestricted, and so is a singlet where that lowers it. Each species has the spin that is lowest in ωB97M-V, which is the main method. ωB97M(2) is a double hybrid. Its second-order term can fail badly for a partly filled d shell, above all in the first row.", "CCSD(T)": "On restricted Hartree–Fock orbitals, in x2c-TZVPPall, plus MP2's change on going to x2c-QZVPPall with added diffuse functions. Hf to Hg instead have cc-pwCVTZ-PP and cc-pwCVQZ-PP, with core potentials. The valence is correlated, with any shells just under it, and the rest is frozen. It isn't extrapolated to a complete basis.", "thermal_terms": "An ideal gas at 1 bar, of rigid rotors with PBE0-D3(BJ)'s unscaled harmonic vibrations. The entropy of modes under about 100 cm⁻¹ is damped by Grimme's formula. Only one conformer counts, so entropies and free energies of floppy molecules are rough. All the methods share these terms, and the spin–orbit shift.", "charges_and_bond_orders": "Intrinsic charges and spin populations come from the DFT code's own form of intrinsic atomic orbitals, and bond orders are Wiberg–Mayer indices in similar orbitals.", "spin_orbit_coupling": "Its shift is that of self-consistent two-component PBE0, in a triple-zeta basis with spin–orbit core potentials on heavy atoms. A light degenerate radical has its first-order lowering instead, and a free F, Cl or Br atom has its hydride's shift plus that lowering (an atom's from the DFT code's built-in PBE atom)."}, "check_against_measurements": "This reaction counts as unchecked, as the check had too few cases like it. On 30 measured transition metals' bond enthalpies (nearly all to F, Cl or methyl, and none of them to Zr or Hf), ωB97M-V is off by a mean of 18 kJ/mol (4.8%), and passes the marks that were set beforehand.", "check_of_the_search": "Of 139 random reactions that were searched again, with 2.5 times the effort and other random starts, 0 of 263 species and 2 of 32 saddles came out over 4 kJ/mol lower. The largest fall in a barrier was 41 kJ/mol (13%). The reaction enthalpies moved by a mean of 0.1 kJ/mol (0.04%). That leaves out 1 whose repeat hadn't ended.", "products_less_reactants": {"enthalpy_at_298_K_kJ_per_mol": {"ωB97M-V": 359.6, "PBE0-D3(BJ)": 364.5, "r²SCAN-D4": 394.0, "ωB97M(2)": 373.9, "CCSD(T)": 372.5}, "agreement": "The 5 values agree on its sign. They span 34 kJ/mol, or 10% of ωB97M-V's.", "its_parts_kJ_per_mol": {"ωB97M-V electronic energy": 373.1, "spin–orbit shift": -5.6, "PBE0-D3(BJ) zero-point energy": -12.8, "heating to 298 K": 4.9}, "PBE0-D3(BJ)_entropy_at_298_K_J_per_mol_K": 158, "ωB97M-V_Gibbs_energy_at_1_bar_kJ_per_mol": {"298 K": 312, "500 K": 281, "700 K": 250}, "D3(BJ)_dispersion's_part_of_PBE0's_value_kJ_per_mol": 4.8}, "the_broken_bond_in_PBE0-D3(BJ)": {"ligand": "OH", "distances_Å": {"W–O": 1.86}, "bond_order": 1.01, "relaxed_force_constant_N_per_m": 412, "ligand's_intrinsic_charge_e": -0.27, "ligand's_Bader_charge_e": -0.48, "electronic_energy_to_part_the_unrelaxed_fragments_kJ_per_mol": 503, "their_relaxation_afterwards_kJ_per_mol": {"the rest": -124, "the ligand": 0}}, "ceilings_on_the_rate": {"method": "A rough ceiling, as no path was searched: the equilibrium constant, times the rate at which the two products would rejoin if every collision of hard spheres 5 Å across did so, and at most kT/h. A barrier to rejoining, a change of spin or the need to line up makes the real rate lower, perhaps by powers of ten. It's the forward rate alone, in the high-pressure limit, so a small molecule at a reactor's pressure can be far slower, and a surface far faster. The rates aren't checked against measurements, and an error of 10 kJ/mol changes one 8-fold at 300 °C. The methods share their entropies, whose error can be tenfold too, and isn't in the spread.", "200 °C": {"log10_of_the_rate_per_s": {"ωB97M-V": -21.5, "PBE0-D3(BJ)": -22.0, "r²SCAN-D4": -25.3, "ωB97M(2)": -23.0, "CCSD(T)": -22.9}, "spread_across_methods_in_powers_of_ten": 3.8, "in_ωB97M-V": {"set_by": "the products' parting", "ΔH_kJ_per_mol": 359, "log10_of_the_prefactor_of_exp(−ΔH/RT)_per_s": 18.1}}, "300 °C": {"log10_of_the_rate_per_s": {"ωB97M-V": -14.6, "PBE0-D3(BJ)": -15.0, "r²SCAN-D4": -17.7, "ωB97M(2)": -15.9, "CCSD(T)": -15.8}, "spread_across_methods_in_powers_of_ten": 3.1, "in_ωB97M-V": {"set_by": "the products' parting", "ΔH_kJ_per_mol": 358, "log10_of_the_prefactor_of_exp(−ΔH/RT)_per_s": 18.0}}, "400 °C": {"log10_of_the_rate_per_s": {"ωB97M-V": -9.8, "PBE0-D3(BJ)": -10.2, "r²SCAN-D4": -12.5, "ωB97M(2)": -10.9, "CCSD(T)": -10.8}, "spread_across_methods_in_powers_of_ten": 2.7, "in_ωB97M-V": {"set_by": "the products' parting", "ΔH_kJ_per_mol": 357, "log10_of_the_prefactor_of_exp(−ΔH/RT)_per_s": 17.9}}}, "species": [{"species": "WF4(OH)2", "name": "tetrafluorodihydroxotungsten", "formula": "H2F4O2W", "spin": "singlet", "starts_relaxed": {"by the learned potential": 32, "by DFT, until clearly higher": 3}, "in_PBE0-D3(BJ)": {"bonds_to_the_centre": [{"ligand": "F", "count": 2, "distances_Å": {"W–F": 1.853}, "bond_order": 0.75, "relaxed_force_constant_N_per_m": 454, "ligand's_intrinsic_charge_e": -0.45}, {"ligand": "F", "count": 1, "distances_Å": {"W–F": 1.865}, "bond_order": 0.73, "relaxed_force_constant_N_per_m": 410, "ligand's_intrinsic_charge_e": -0.47}, {"ligand": "F", "count": 1, "distances_Å": {"W–F": 1.843}, "bond_order": 0.78, "relaxed_force_constant_N_per_m": 468, "ligand's_intrinsic_charge_e": -0.44}, {"ligand": "OH", "count": 1, "distances_Å": {"W–O": 1.844}, "bond_order": 1.05, "relaxed_force_constant_N_per_m": 408, "ligand's_intrinsic_charge_e": -0.25}, {"ligand": "OH", "count": 1, "distances_Å": {"W–O": 1.86}, "bond_order": 1.01, "relaxed_force_constant_N_per_m": 412, "ligand's_intrinsic_charge_e": -0.27}], "angles_degrees": {"F–W–F": [85, 86, 87, 88, 96, 173], "F–W–O": [84, 86, 91, 92, 95, 98, 169, 173], "O–W–O": [93]}, "centre's_charge_e": {"intrinsic": 2.35, "Bader": 3.47}, "dipole_moment_D": 3.03, "highest_filled_level_eV": -10.68, "orbital_gap_eV": 7.11, "zero_point_energy_kJ_per_mol": 96.2, "entropy_at_298_K_J_per_mol_K": 399, "strongest_harmonic_infrared_bands_[cm⁻¹,km/mol]": [[642, 147], [686, 352], [706, 220], [3901, 281], [3921, 272]], "atoms_Å": "W 0.000 0.000 0.000; F 1.605 0.642 -0.667; F -0.504 -0.113 -1.792; F -0.473 1.769 0.210; F 0.694 -1.716 -0.179; O 0.497 -0.109 1.772; H 0.877 -0.810 2.304; O -1.736 -0.575 0.336; H -2.416 -0.713 -0.327"}}, {"species": "WF4(OH)", "name": "tetrafluoro(hydroxo)tungsten", "formula": "HF4OW", "spin": "doublet", "⟨S²⟩_in_ωB97M-V": 0.752, "starts_relaxed": {"by the learned potential": 24, "by DFT, until clearly higher": 5}, "in_PBE0-D3(BJ)": {"bonds_to_the_centre": [{"ligand": "F", "count": 1, "distances_Å": {"W–F": 1.879}, "bond_order": 0.74, "relaxed_force_constant_N_per_m": 446, "ligand's_intrinsic_charge_e": -0.5}, {"ligand": "F", "count": 2, "distances_Å": {"W–F": 1.823}, "bond_order": 0.84, "relaxed_force_constant_N_per_m": 504, "ligand's_intrinsic_charge_e": -0.43}, {"ligand": "F", "count": 1, "distances_Å": {"W–F": 1.899}, "bond_order": 0.69, "relaxed_force_constant_N_per_m": 407, "ligand's_intrinsic_charge_e": -0.53}, {"ligand": "OH", "count": 1, "distances_Å": {"W–O": 1.849}, "bond_order": 1.1, "relaxed_force_constant_N_per_m": 498, "ligand's_intrinsic_charge_e": -0.28}], "angles_degrees": {"F–W–F": [89, 90, 135, 179], "F–W–O": [85, 96, 113]}, "centre's_charge_e": {"intrinsic": 2.16, "Bader": 3.02}, "centre's_intrinsic_spin_population": 0.86, "dipole_moment_D": 1.28, "highest_filled_level_eV": -6.77, "orbital_gap_eV": 3.38, "zero_point_energy_kJ_per_mol": 60.8, "entropy_at_298_K_J_per_mol_K": 373, "strongest_harmonic_infrared_bands_[cm⁻¹,km/mol]": [[630, 169], [656, 148], [706, 258], [731, 105], [925, 132]], "atoms_Å": "W 0.000 0.000 0.000; F -1.372 1.029 -0.767; F -1.254 -0.978 0.891; F 0.927 1.529 0.355; F 1.383 -1.034 0.791; O 0.534 -0.802 -1.578; H 1.272 -1.421 -1.473"}}, {"species": "OH", "name": "hydroxyl radical", "formula": "HO", "smiles": "[OH]", "spin": "doublet", "⟨S²⟩_in_ωB97M-V": 0.753}], "run_times": ["search over shapes, conformers and spins, with the learned potential OrbMol-v2, 3 runs (2 to 9 atoms): 14 to 49 s each on 4 vCPUs (AMD EPYC, Intel Xeon).", "PBE0-D3(BJ) relaxations and vibrations, in the DFT code, 3 runs (2 to 9 atoms): 5 to 2,201 s each on 4 vCPUs (AMD EPYC).", "single points in four functionals, with PBE0's charges and bond orders, in the DFT code, 3 runs (2 to 9 atoms): 8 to 195 s each on 4 vCPUs (AMD EPYC).", "PBE0 single points without and with spin–orbit coupling, in the DFT code, 3 runs (2 to 9 atoms): 4 to 55 s each on 4 vCPUs (AMD EPYC).", "CCSD(T) in a triple-zeta basis, and MP2 in a quadruple-zeta one, in the DFT code, 2 runs (7 to 9 atoms): 131 to 355 s each on 16 vCPUs (AMD EPYC).", "CCSD(T) in a triple-zeta basis, and MP2 in a quadruple-zeta one, in the DFT code (2 atoms): 3 s on 4 vCPUs (AMD EPYC).", "PBE0-D3(BJ) single points of the two unrelaxed fragments, in the DFT code (7 atoms): 30 s on 4 vCPUs (AMD EPYC)."]}